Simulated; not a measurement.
{"formula": "K2CdCr2O8·2H2O", "space_group": "P-1", "property": "Bader charges", "method": {"name": "r²SCAN, with Bader's analysis of the density", "program": "our DFT code", "known_error": "In our tests on over 100 crystals, our DFT code's and VASP's mean charges of an element differed by 0.01 e in the median, and by about 0.3 e at most, in perchlorates, where our DFT code's match a calculation with all the electrons."}, "notes": ["Sites are numbered by element in the order of the structure's list, and are given only where an element's atoms differ by 0.05 e or more.", "A Bader charge is not an oxidation state: in a salt it's usually smaller, and in an alloy it also counts how the atoms share the space.", "Our own script averages the atoms' charges, and gives any maximum of the density on a bond between two like atoms of a non-metal or metalloid to those atoms.", "The remaining notes are on the crystal's structure and ground state.", "In a chromate or an alkali metal's vanadate, the gap in r²SCAN can be too wide, as four were by 15 to 23% in our tests."], "structure": {"cell": {"a": 5.906, "b": 6.417, "c": 7.573, "alpha": 109.42, "beta": 96.54, "gamma": 109.66}, "sites": [["K", "2i", 0.3532, 0.7043, 0.241], ["Cd", "1a", 0, 0, 0], ["Cr", "2i", 0.3234, 0.6531, 0.7595], ["O", "2i", 0.0681, 0.9727, 0.2895], ["O", "2i", 0.1101, 0.6805, 0.8799], ["O", "2i", 0.2395, 0.366, 0.6202], ["O", "2i", 0.355, 0.8118, 0.6314], ["O", "2i", 0.4103, 0.26, 0.0829], ["H", "2i", 0.0621, 0.1474, 0.6832], ["H", "2i", 0.1254, 0.1276, 0.4016]], "relaxed_in": "r²SCAN", "starting_structure": "a calculated one from the Open Quantum Materials Database"}, "values": {"mean_charges_e": {"K": 0.89, "Cd": 1.45, "Cr": 2.19, "O": -1.02, "H": 0.64}, "charges_of_unlike_sites_e": {"O1": -1.25, "O2": -0.99, "O3": -0.99, "O4": -0.86, "O5": -0.99}, "mean_basin_volumes_Å3": {"K": 19.1, "Cd": 14.5, "Cr": 7.3, "O": 17.3, "H": 1.6}}, "ground_state": {"method": "r²SCAN", "program": "our DFT code", "energy_above_hull_meV_per_atom": 0, "magnetic_order": "none"}, "run_times": {"this_property": ["Our DFT code, r²SCAN single point with Bader charges (19 atoms, 160 k-points): 20 s on 16 vCPUs (Intel Xeon)."]}}